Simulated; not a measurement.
{"formula": "SnGe2Se2S", "space_group": "Cmc2_1", "property": "relaxed structure and formation energy", "method": {"name": "r²SCAN+rVV10", "program": "dft", "known_error": "On crystals of molecules or chains in our tests, it missed measured formation enthalpies by 0.07 eV per atom and volumes by 3% on average. Its competing phases and elements may have used any of our builds. Put on one zero, their energies agreed within 0.13 meV per atom in nine of ten, but about one magnetic run in fifty ended in another state."}, "notes": ["The values with spin–orbit coupling rest on a further run, with no atom moved. All the others leave it out.", "The hull is built from a list of measured and predicted phases of these elements, in the same method. Most of those were relaxed by a learned potential and then loosely by DFT, which in a few left the potential's cell as it was.", "Our list of phases has no other structure of this formula, so none was compared.", "The gap in r²SCAN+rVV10 is typically 20 to 30% too narrow, by our tests."], "values": {"formation_energy_eV_per_atom": -0.167, "energy_above_hull_meV_per_atom": 173, "cohesive_energy_eV_per_atom": 3.51, "band_gap_eV": 1.21, "gap_is_direct": false, "least_direct_gap_eV": 1.56, "density_g_per_cm3": 3.94, "volume_Å3_per_atom": 31.93, "magnetic_order": "none", "formation_energy_with_spin_orbit_eV_per_atom": -0.163, "band_gap_with_spin_orbit_eV": 1.21, "least_direct_gap_with_spin_orbit_eV": 1.53, "dimensions_of_bonding": 1, "is_polar": true, "nearest_neighbours_Å": {"Ge–S": 2.4, "Ge–Se": 2.52, "Sn–S": 2.63}, "neighbours": {"Sn": "1 S at 2.63 Å and 2 Se at 2.73 Å [SnSSe₂ trigonal pyramid]", "Ge": "1 S at 2.40 Å and 3 Se (1 at 2.52, 1 at 2.57 and 1 at 3.29 Å) [GeSSe₂ trigonal pyramid; 1 more Se at 3.61 Å]", "Se": "3 Ge (1 at 2.52, 1 at 2.57 and 1 at 3.29 Å) and 1 Sn at 2.73 Å", "S": "2 Ge at 2.40 Å and 1 Sn at 2.63 Å"}, "shortest_distances_of_other_pairs_Å": {"Ge–Ge": 3.88, "Sn–Ge": 3.9}, "lowest_mixture_of_other_formulas": [{"formula": "GeSe", "space_group": "R-3m", "share_of_atoms": 0.333, "formation_energy_eV_per_atom": -0.242, "structure_is_from": "Alexandria"}, {"formula": "SnSe", "space_group": "Pnma", "share_of_atoms": 0.333, "formation_energy_eV_per_atom": -0.478, "structure_is_from": "the Materials Project"}, {"formula": "GeS2", "space_group": "I-42d", "share_of_atoms": 0.25, "formation_energy_eV_per_atom": -0.399, "structure_is_from": "the Materials Project"}, {"formula": "Ge", "share_of_atoms": 0.083}], "energy_above_that_mixture_meV_per_atom": 173}, "structure": {"cell": {"a": 15.161, "b": 8.635, "c": 5.853}, "sites": [["Sn", "4a", 0, 0.183, 0], ["Ge", "8b", 0.1485, 0.3527, 0.4822], ["Se", "8b", 0.1471, 0.3581, 0.9208], ["S", "4a", 0, 0.2635, 0.4327]], "relaxed_in": "r²SCAN+rVV10", "before_relaxation": {"source": "a calculated one from the Alexandria database", "space_group": "Cmc2_1", "cell": {"a": 15.173, "b": 9.017, "c": 5.934}, "sites": [["Sn", "4a", 0, 0.1911, 0], ["Ge", "8b", 0.1487, 0.3563, 0.4831], ["Se", "8b", 0.1482, 0.3616, 0.9226], ["S", "4a", 0, 0.2613, 0.4355]]}}, "notes_on_the_results": {"notes": ["DFT reaches this structure both by itself and after a learned potential has taken the relaxation's first steps. No distortion of lower symmetry was looked for, except any that an order of spins or orbitals brings, so the crystal may be unstable against one.", "Through its 2 Se and 1 S, Sn shares edges with 2 Ge, and corners with 4 Ge. Through its 3 Se and 1 S, Ge shares edges with 1 Sn and 2 Ge, and corners with 2 Sn and 3 Ge (Ge–S/Se–Ge 140 to 178°).", "The strongest bonds, judged by their lengths, form chains, and the shortest contact between those is Ge–Se at 3.61 Å.", "The formation energy is relative to grey Sn, diamond Ge, trigonal Se and orthorhombic S₈.", "The GeSe in the mixture lies 29 meV per atom below a measured form, which is in space group Pnma (COD 1528768).", "No moments survive from a start with parallel spins.", "The band gap is indirect, from Γ to the zone-boundary point k = (0.5, 0.5, 0). The least direct gap lies at a point near k = (0.17, 0.36, 0). Here k is in the reciprocal axes of the conventional cell."]}, "run_times": {"relaxation_and_ground_state": ["The learned potential PET-MAD, first guess at the structure, which DFT may not use (12 atoms): 11 s on 4 vCPUs (AMD EPYC).", "r²SCAN+rVV10 single point, 3 runs (12 atoms): from 9 s (16 k-points) to 16 s (24 k-points, spin-polarised) on 4 vCPUs (AMD EPYC), summing to 40 s.", "r²SCAN+rVV10 relaxation, 3 runs (12 atoms): from 17 s to 40 s (both of those: 16 k-points, 7 steps) on 4 vCPUs (AMD EPYC), summing to 93 s.", "r²SCAN+rVV10 relaxation (12 atoms, 120 k-points, 2 steps): 13 s on 16 vCPUs (AMD EPYC).", "r²SCAN+rVV10 single point with band energies, 2 runs (12 atoms, 24 k-points): 13 s (bands at 44 k-points) and 14 s (bands at 71 k-points) on 16 vCPUs (AMD EPYC).", "r²SCAN+rVV10 single point with band energies (12 atoms, 24 k-points, bands at 14 k-points): 18 s on 4 vCPUs (AMD EPYC).", "r²SCAN+rVV10+SOC single point with band energies (12 atoms, 16 k-points, bands at 12 k-points): 16 s on 16 vCPUs (AMD EPYC).", "Together these used 26 vCPU-minutes."]}}